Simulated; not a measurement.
{"material": "amorphous SiO₂/largely crystalline HfO₂ with an oxide layer of 75% Dy and 25% Sm", "family": "dipole layers between amorphous silica and largely crystalline hafnia", "design": {"dopant": "Dy", "codopant": "Sm", "share": 25}, "added_cations_1e14_per_cm2": {"Dy": 5.44, "Sm": 1.81}, "method": "Learned potentials made this structure. NEP89 quenched the two films, and PET-MAD relaxed them, and then, with every mass set to 25 u, melted the middle of the stack at 5000 K, held it at 3200 K for 4.5 ps, cooled it to 1400 K in 9 ps and then to 100 K, and relaxed it. r²SCAN in our DFT code at 500 eV (PAW, Γ point, dipole correction) then relaxed it for up to 12 steps, towards 0.12 eV/Å. Atoms tagged 0 stayed where the potentials put them, and those tagged 2 moved as one body. The undoped stacks' and crystalline oxides' values were calculated beforehand in our DFT code, with the same PAW files. A threshold shift is the vacuum step of a blank, which is the same stack with a layer of HfO₂, less this stack's. The learned potential is poor for open 4f shells, so it melted Y in place of Dy, and only the DFT relaxation tells the two apart. There Dy is trivalent, with its 4f electrons held in the core, so their levels are left out of the gap. The learned potential is poor for open 4f shells, so it melted Y in place of Sm, and only the DFT relaxation tells the two apart. There Sm is trivalent, with its 4f electrons held in the core, so their levels are left out of the gap.", "check_against_measurements": "This method missed its check: for six elements, differences between mean shifts were 0.32 V off, where 0.25 was allowed and predicting no change gives 0.44. That supports a large change's direction, and not its size. The other quantities are unchecked. Measured with Dy alone, in other stacks: about −0.25 V from a 1 nm cap, of which an unknown share reached the interface (Van Elshocht et al., Journal of Vacuum Science and Technology B 27, 209, 2009). No measured shift was compared for Sm.", "limits": "There is no silicon channel, gate metal or fixed charge, and the layer was put at the interface by hand. The potentials have no explicit long-range electrostatics. PET-MAD's energies favour large dipoles more than r²SCAN's do, so it probably exaggerates differences between layers. The slab's free faces can set its gap. The melt's height is fixed by an assumed volume for each oxide, which the added thickness mostly repeats.", "note": "This is one small glass. Its step scatters from glass to glass by 0.6 to 1.2 V, depending on the layer, so only the mean of many is a prediction. A state's shares are as our DFT code divides it among the atoms, and another division would give other shares.", "caution": "Some of these results are doubtful; see the notes after them.", "zero_of_the_shifts": "The blank only adds HfO₂ to HfO₂, which should shift nothing, yet its vacuum step lies 0.26 ± 0.05 V from that of the stack with no layer, for an unknown cause. So the zero of these shifts is unsure by about that much, and those from the blank were mostly more negative than the measured ones.", "threshold_shift_of_all_cells_V": {"mean": -0.396, "standard_error": 0.062, "cells": 128, "mean_from_the_stack_with_no_layer": -0.131}, "r2SCAN": {"vacuum_step_hafnia_less_silica_eV": -2.359, "slab_gap_eV": 3.777, "highest_filled_state_shares": {"O": 0.96, "Si": 0.03, "Hf": 0.0, "Dy": 0.01, "Sm": 0.01}, "lowest_empty_state_shares": {"O": 0.39, "Si": 0.0, "Hf": 0.6, "Dy": 0.0, "Sm": 0.0}, "threshold_shift_V": 0.679, "largest_force_left_eV_per_angstrom": 0.818, "dopants": {"Dy": {"effective_coordination_number": 5.53, "oxygen_bond_angstrom": 2.257, "share_of_its_oxygens_on_Si": 0.46, "share_of_its_oxygens_on_Hf": 0.57}, "Sm": {"effective_coordination_number": 5.5, "oxygen_bond_angstrom": 2.377, "share_of_its_oxygens_on_Si": 0.45, "share_of_its_oxygens_on_Hf": 0.64}}, "Si_O_Si_bridges": 41, "oxygens_on_one_Si": 14, "O_O_bonds": 0}, "structure_from_the_learned_potentials": {"cell_angstrom": [10.5, 10.5, 29.0], "elements": "O O Si O O Si O Si Si O O O Si O O O O O O O O O O Si O O O O O Si Si O Si Si O O O O Si O O O O Si Si O Si Si Si O O Si Si O Si O O O Si O O O Si O Si O O Si O O O Si O O Hf O O O Hf O Hf O O O O O O Hf O O Hf O O O O O Hf O Hf O Hf O Hf O Hf Hf O Hf Hf Hf O Hf O O Hf O O Hf O Hf O Hf O O O O O O O O Hf Hf O Hf O O O O Hf O Hf O O O O O O O O Dy Dy O Dy Dy O O Dy O Sm O O Dy O Sm", "tags": "10111001000001111011110001100110010111100010001010000010110100100001101012122121121112211211112112221122221222212121212211221221111211122221121211111111111111111111", "positions_angstrom": [[7.82, 9.322, 11.256], [4.267, 9.809, 8.775], [2.493, 2.706, 10.497], [2.577, 3.414, 13.702], [1.221, 2.734, 11.516], [1.011, 0.326, 6.727], [6.202, 9.382, 6.854], [7.02, 0.105, 11.909], [4.406, 6.244, 7.196], [1.91, 1.123, 5.626], [3.037, 5.492, 7.587], [6.726, 3.792, 5.166], [10.164, 8.204, 6.615], [1.073, 6.395, 10.053], [7.902, 0.752, 13.082], [5.09, 2.486, 13.921], [8.245, 3.417, 11.638], [7.624, 4.59, 7.585], [2.257, 9.377, 10.603], [5.592, 10.144, 12.453], [3.799, 2.995, 11.444], [2.779, 1.28, 9.863], [8.337, 10.475, 7.845], [10.288, 6.881, 9.156], [7.386, 8.302, 8.893], [2.146, 3.839, 9.382], [6.422, 8.541, 15.63], [5.408, 3.419, 7.448], [9.9, 5.67, 8.15], [1.654, 9.276, 12.175], [7.191, 9.788, 16.293], [10.489, 1.35, 7.433], [3.357, 1.663, 6.153], [1.375, 6.429, 11.651], [8.288, 2.269, 6.513], [0.787, 5.136, 12.515], [5.069, 7.299, 13.633], [3.184, 5.988, 14.645], [7.748, 7.924, 10.445], [9.252, 4.658, 5.662], [2.946, 2.609, 7.434], [0.332, 9.541, 6.001], [2.79, 9.268, 13.333], [2.288, 4.052, 7.762], [7.985, 3.82, 6.194], [8.599, 2.178, 9.149], [7.636, 2.604, 10.401], [4.647, 9.438, 7.233], [2.782, 10.26, 9.343], [0.233, 6.815, 5.98], [1.908, 10.267, 7.952], [6.268, 4.406, 8.438], [8.918, 1.454, 7.751], [4.84, 5.424, 5.83], [4.1, 3.318, 13.006], [10.433, 8.205, 8.229], [0.579, 10.404, 12.493], [6.514, 3.77, 9.887], [7.622, 9.087, 7.508], [9.212, 7.2, 10.303], [4.16, 0.255, 6.38], [5.475, 5.844, 8.405], [1.078, 3.568, 12.888], [4.175, 7.852, 6.986], [10.364, 5.351, 6.618], [8.543, 8.26, 6.455], [1.026, 4.237, 6.761], [3.9, 6.262, 13.226], [6.891, 6.801, 11.204], [4.233, 2.712, 5.236], [6.822, 1.261, 10.755], [5.255, 3.833, 5.852], [0.609, 4.475, 16.4], [6.693, 0.842, 23.773], [6.899, 2.523, 19.713], [6.696, 4.341, 23.783], [1.442, 0.84, 23.774], [8.03, 0.888, 19.399], [2.737, 9.582, 23.405], [0.214, 9.527, 18.121], [7.015, 6.031, 19.599], [9.463, 2.59, 22.014], [5.577, 4.38, 20.067], [0.244, 2.583, 18.16], [8.368, 6.153, 17.93], [9.134, 7.842, 23.826], [6.741, 6.088, 21.822], [4.325, 4.267, 18.373], [2.844, 4.314, 19.918], [6.738, 9.592, 21.816], [1.692, 6.027, 19.7], [0.692, 0.877, 20.209], [5.607, 6.246, 18.096], [5.564, 7.819, 20.17], [6.742, 2.598, 21.82], [5.644, 2.529, 18.106], [9.62, 4.354, 17.879], [1.49, 6.086, 21.822], [2.74, 2.586, 23.407], [6.694, 7.843, 23.775], [6.782, 9.621, 19.674], [0.389, 6.343, 18.165], [7.989, 9.588, 23.4], [4.21, 9.584, 22.014], [0.076, 0.84, 22.3], [7.99, 2.588, 23.404], [8.082, 4.189, 19.52], [7.99, 6.089, 23.407], [2.738, 6.084, 23.409], [0.075, 7.839, 22.301], [3.883, 7.836, 23.832], [4.417, 0.829, 17.676], [3.888, 4.334, 23.834], [3.32, 8.235, 16.688], [5.324, 7.836, 22.304], [0.218, 7.866, 20.166], [4.212, 6.086, 22.021], [1.777, 9.707, 16.522], [1.441, 7.836, 23.777], [0.078, 4.339, 22.304], [2.752, 7.86, 19.807], [1.452, 9.54, 19.767], [9.134, 0.836, 23.825], [9.461, 9.59, 22.008], [7.882, 9.298, 17.775], [3.882, 0.831, 23.827], [1.492, 2.596, 21.82], [8.526, 10.49, 15.693], [0.308, 4.378, 20.027], [3.025, 2.55, 18.066], [4.23, 7.773, 18.463], [5.329, 4.338, 22.308], [0.86, 7.822, 12.258], [1.547, 2.723, 19.658], [5.566, 0.833, 20.195], [4.214, 2.588, 22.02], [1.488, 9.587, 21.818], [9.138, 4.337, 23.827], [5.324, 0.836, 22.302], [8.07, 7.854, 19.882], [9.453, 7.822, 18.442], [1.445, 4.338, 23.782], [3.044, 5.944, 18.054], [9.462, 6.089, 22.018], [2.722, 10.293, 18.424], [0.181, 2.834, 14.001], [0.696, 8.239, 15.852], [5.272, 9.545, 18.299], [2.99, 6.418, 11.909], [6.444, 2.989, 15.646], [9.802, 0.736, 13.893], [3.368, 0.586, 15.986], [1.739, 6.427, 16.168], [9.379, 0.928, 17.556], [8.409, 3.008, 16.978], [4.851, 4.323, 16.404], [1.705, 2.673, 15.863], [0.611, 0.813, 15.964], [4.7, 9.532, 14.166], [6.987, 4.92, 14.619], [6.111, 0.567, 16.361], [7.012, 5.046, 12.344], [4.756, 4.849, 12.88], [5.69, 6.297, 15.594]]}, "structure_after_r2SCAN": {"cell_angstrom": [10.5, 10.5, 29.0], "elements": "O O Si O O Si O Si Si O O O Si O O O O O O O O O O Si O O O O O Si Si O Si Si O O O O Si O O O O Si Si O Si Si Si O O Si Si O Si O O O Si O O O Si O Si O O Si O O O Si O O Hf O O O Hf O Hf O O O O O O Hf O O Hf O O O O O Hf O Hf O Hf O Hf O Hf Hf O Hf Hf Hf O Hf O O Hf O O Hf O Hf O Hf O O O O O O O O Hf Hf O Hf O O O O Hf O Hf O O O O O O O O Dy Dy O Dy Dy O O Dy O Sm O O Dy O Sm", "tags": "10111001000001111011110001100110010111100010001010000010110100100001101012122121121112211211112112221122221222212121212211221221111211122221121211111111111111111111", "positions_angstrom": [[7.577, 9.166, 11.274], [4.267, 9.809, 8.775], [2.516, 2.758, 10.37], [2.601, 3.586, 13.442], [1.258, 2.656, 11.403], [1.011, 0.326, 6.727], [6.202, 9.382, 6.854], [6.623, -0.063, 11.645], [4.406, 6.244, 7.196], [1.91, 1.123, 5.626], [3.037, 5.492, 7.587], [6.726, 3.792, 5.166], [10.164, 8.204, 6.615], [1.203, 6.637, 9.887], [7.28, 0.572, 12.959], [5.259, 2.801, 13.482], [8.258, 3.024, 11.628], [7.624, 4.59, 7.585], [2.174, 9.62, 10.688], [5.069, 10.078, 11.854], [3.816, 3.32, 11.198], [2.949, 1.361, 9.773], [8.337, 10.475, 7.845], [10.288, 6.881, 9.156], [7.386, 8.302, 8.893], [1.996, 3.882, 9.334], [6.624, 9.17, 15.009], [5.408, 3.419, 7.448], [9.9, 5.67, 8.15], [1.333, 9.529, 12.14], [7.142, 10.538, 15.656], [10.489, 1.35, 7.433], [3.357, 1.663, 6.153], [1.606, 6.67, 11.444], [8.288, 2.269, 6.513], [1.004, 5.284, 12.082], [4.934, 7.592, 13.692], [2.732, 6.181, 14.13], [7.7, 7.81, 10.406], [9.252, 4.658, 5.662], [2.946, 2.609, 7.434], [0.332, 9.541, 6.001], [2.219, 9.845, 13.541], [2.288, 4.052, 7.762], [7.985, 3.82, 6.194], [8.599, 2.178, 9.149], [7.549, 2.428, 10.32], [4.647, 9.438, 7.233], [2.797, 10.316, 9.34], [0.233, 6.815, 5.98], [1.908, 10.267, 7.952], [6.268, 4.406, 8.438], [8.918, 1.454, 7.751], [4.84, 5.424, 5.83], [4.115, 3.613, 12.76], [10.433, 8.205, 8.229], [0.005, 10.443, 12.208], [6.556, 3.723, 9.888], [7.622, 9.087, 7.508], [9.215, 7.16, 10.325], [4.16, 0.255, 6.38], [5.475, 5.844, 8.405], [1.142, 3.763, 12.582], [4.175, 7.852, 6.986], [10.364, 5.351, 6.618], [8.543, 8.26, 6.455], [1.026, 4.237, 6.761], [3.9, 6.527, 13.08], [6.826, 6.628, 11.043], [4.233, 2.712, 5.236], [6.702, 1.099, 10.473], [5.255, 3.833, 5.852], [0.301, 5.016, 15.827], [6.627, 1.441, 23.091], [6.933, 3.182, 18.957], [6.63, 4.94, 23.101], [1.376, 1.439, 23.092], [7.978, 1.44, 18.97], [2.672, 10.181, 22.723], [0.065, 10.152, 17.578], [6.936, 6.714, 18.981], [9.398, 3.189, 21.332], [5.513, 4.957, 19.365], [0.212, 3.17, 17.532], [8.204, 6.724, 17.079], [9.069, 8.441, 23.144], [6.676, 6.687, 21.14], [4.29, 4.875, 17.705], [2.793, 4.917, 19.309], [6.672, 10.191, 21.134], [1.654, 6.616, 19.072], [0.608, 1.477, 19.532], [5.506, 6.867, 17.49], [5.483, 8.413, 19.519], [6.676, 3.197, 21.138], [5.502, 3.055, 17.472], [9.544, 4.96, 17.464], [1.424, 6.685, 21.14], [2.674, 3.185, 22.726], [6.628, 8.442, 23.093], [6.692, 10.236, 19.009], [0.229, 6.785, 17.648], [7.924, 10.187, 22.718], [4.144, 10.183, 21.332], [0.01, 1.439, 21.618], [7.925, 3.187, 22.722], [8.052, 4.983, 19.1], [7.924, 6.688, 22.725], [2.673, 6.682, 22.727], [0.009, 8.438, 21.619], [3.818, 8.435, 23.15], [4.226, 1.384, 17.088], [3.822, 4.933, 23.152], [3.144, 8.822, 16.021], [5.258, 8.435, 21.622], [0.157, 8.429, 19.484], [4.147, 6.685, 21.339], [1.569, 10.174, 15.613], [1.376, 8.434, 23.095], [0.013, 4.938, 21.622], [2.683, 8.43, 19.116], [1.364, 10.115, 19.096], [9.069, 1.435, 23.143], [9.396, 10.189, 21.326], [7.842, 10.059, 17.11], [3.817, 1.43, 23.145], [1.427, 3.195, 21.138], [8.278, 11.647, 15.221], [0.25, 4.912, 19.391], [2.935, 3.183, 17.425], [4.115, 8.35, 17.737], [5.263, 4.937, 21.626], [0.935, 7.914, 12.249], [1.527, 3.305, 19.03], [5.467, 1.434, 19.5], [4.149, 3.187, 21.338], [1.422, 10.186, 21.136], [9.072, 4.936, 23.146], [5.258, 1.435, 21.62], [8.01, 8.465, 19.081], [9.458, 8.4, 17.634], [1.38, 4.938, 23.1], [2.921, 6.479, 17.368], [9.397, 6.688, 21.336], [2.597, 10.86, 17.76], [0.066, 3.24, 13.624], [0.231, 8.655, 15.591], [5.161, 10.09, 17.643], [3.217, 6.82, 11.61], [6.461, 3.292, 15.334], [9.303, 1.358, 13.208], [3.186, 1.227, 15.4], [1.456, 6.871, 15.625], [9.344, 1.483, 17.165], [8.115, 3.489, 17.023], [5.091, 4.971, 15.815], [1.484, 3.107, 15.481], [0.403, 1.274, 15.432], [4.61, 9.973, 13.922], [7.389, 4.994, 14.194], [5.822, 1.043, 15.725], [7.002, 4.86, 12.111], [4.774, 5.139, 12.745], [6.531, 6.776, 15.252]]}, "notes_on_the_results": {"known_limit": "Where our DFT code holds a lanthanide's 4f shell in the core, it uses pslibrary's PAW files with an added f projector. That projector was set by agreement with VASP, so a repeat in VASP isn't wholly independent. "}, "run_times": ["melt and quench of 2 cells with the learned potential PET-MAD, 64 runs (164 atoms): 2,102 to 5,793 s each on 4 vCPUs (AMD EPYC, Intel Xeon).", "r²SCAN relaxation in our DFT code, 128 runs (164 atoms): 162 to 1,256 s each on 16 vCPUs (AMD EPYC, Intel Xeon).", "HSE06 single point in our DFT code, 4 runs (164 atoms): 432 to 1,277 s each on 16 vCPUs (AMD EPYC, Intel Xeon)."]}